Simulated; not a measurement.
{"formula": "Ba3MgTa2O9", "space_group": "P-3m1", "property": "relaxed structure and ground state", "method": {"name": "revPBE+D3", "program": "dft", "in_general": "The crystal is relaxed with density functional theory in a plane-wave PAW code, using revPBE+D3, with spin. That is revPBE, a GGA functional, with the D3(BJ) correction for dispersion forces. DFT starts from a learned potential's guess (PET-MAD or PET-OMat) where that lies near the starting structure, and from the starting structure too where the guess goes far. A few collinear magnetic orders are tried wherever a moment survives, and the relaxation keeps the starting symmetry unless such an order lowers it. All this is at 0 K, for perfectly ordered crystals, without zero-point energy, spin–orbit coupling or a Hubbard U."}, "structure": {"cell": {"a": 5.787, "c": 7.111}, "sites": [["Ba", "1a", 0, 0, 0], ["Ba", "2d", "1/3", "2/3", 0.3359], ["Mg", "1b", 0, 0, 0.5], ["Ta", "2d", "1/3", "2/3", 0.8224], ["O", "3e", 0.5, 0, 0], ["O", "6i", 0.1712, 0.8288, 0.6744]], "relaxed_in": "revPBE+D3", "starting_structure": "a measured one from the Crystallography Open Database", "before_relaxation": {"space_group": "P-3m1", "cell": {"a": 5.774, "c": 7.094}, "sites": [["Ba", "1a", 0, 0, 0], ["Ba", "2d", "1/3", "2/3", 0.335], ["Mg", "1b", 0, 0, 0.5], ["Ta", "2d", "1/3", "2/3", 0.8224], ["O", "3e", 0.5, 0, 0], ["O", "6i", 0.1708, 0.8292, 0.6748]]}}, "values": {"volume_Å3_per_atom": 13.75, "density_g_per_cm3": 7.59, "formation_energy_eV_per_atom": -3.02, "band_gap_eV": 3.43, "least_direct_gap_eV": 3.61, "magnetic_order": "none"}, "measured": ["Measured at an unlisted temperature: a = 5.774 Å and c = 7.094 Å (Lufaso, Chemistry of Materials, 2004; COD 4000400). The relaxed volume is 0.7% larger. In the measured cell, the relaxed fractional coordinates put every atom within 0.01 Å of its measured place."], "notes_on_the_results": {"notes": ["Relaxed Ba₃MgTa₂O₉: space group P-3m1, 15 atoms in the primitive cell, 13.75 Å³ per atom, 7.59 g/cm³", "Neighbours: Ba1 has 12 O (6 at 2.88 and 6 at 2.89 Å) [BaO₁₂ cuboctahedron]. Ba2 has 12 O (6 at 2.89, 3 at 2.90 and 3 at 2.91 Å) [BaO₁₂ cuboctahedron]. Mg has 6 O at 2.12 Å [MgO₆ octahedron]. Ta has 6 O (3 at 1.94 and 3 at 2.09 Å) [TaO₆ octahedron]. O1 has 2 Ta at 2.09 Å (180° apart) and 4 Ba (2 at 2.89 and 2 at 2.91 Å). O2 has 1 Ta at 1.94 Å, 1 Mg at 2.12 Å and 4 Ba (1 at 2.88, 2 at 2.89 and 1 at 2.90 Å). The shortest Ba–Ta distance is 3.46 Å and Ba–Mg 3.54 Å.", "Formation energy: −3.020 eV per atom, from bcc Ba (space group Im-3m), hcp Mg (space group P6_3/mmc), bcc Ta (space group Im-3m) and O₂ molecules.", "Magnetism: no moments survive from a start with parallel spins.", "Band gap (revPBE+D3): 3.43 eV, indirect, from A to Γ. The least direct gap is 3.61 eV, at Γ."]}, "run_times": {"this_calculation": ["revPBE+D3 single point, 2 runs (15 atoms): 4 s (243 k-points) and 10 s (4×4×4 k-mesh, spin-polarised) on 4 vCPUs (AMD EPYC).", "revPBE+D3 relaxation (15 atoms, 4×4×4 k-mesh, 7 steps): 15 s on 4 vCPUs (AMD EPYC).", "revPBE+D3 single point with band energies, 2 runs (15 atoms, 4×4×4 k-mesh): 3 s (bands at 7 k-points) and 6 s (bands at 39 k-points) on 4 vCPUs (AMD EPYC).", "s-dftd3, D3 dispersion energies at several volumes (15 atoms): 2 s on 4 vCPUs (AMD EPYC).", "Together these used 2.7 vCPU-minutes."]}}